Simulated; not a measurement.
{"formula": "MgZn4S5", "space_group": "P3m1", "property": "band gap under pressure", "method": {"name": "r²SCAN, from cells of slightly less and more volume with the shape and atoms relaxed, at 0 K", "program": "dft", "known_error": "In our tests of r²SCAN on nine mostly stiff crystals without moments, the gap's dE/d ln V was on average 1.0 eV from the measured one and its dE/dP 7 meV per GPa, though a soft crystal's error per GPa can be many times that."}, "notes": ["The remaining notes are on the crystal's structure and ground state.", "The gap in r²SCAN is typically 20 to 30% too narrow, by our tests."], "values": {"gap_slope_with_pressure_meV_per_GPa": 56.2, "gap_slope_with_log_volume_eV": -4.14, "least_direct_gap_slope_with_log_volume_eV": -4.14, "hydrostatic_bulk_modulus_GPa": 73.6}, "structure": {"cell": {"a": 3.844, "c": 31.549}, "sites": [["Mg", "1a", 0, 0, 0], ["Mg", "1a", 0, 0, 0.2048], ["Zn", "1a", 0, 0, 0.4055], ["Zn", "1a", 0, 0, 0.6023], ["Zn", "1a", 0, 0, 0.7991], ["Zn", "1b", "1/3", "2/3", 0.1022], ["Zn", "1b", "1/3", "2/3", 0.3071], ["Zn", "1b", "1/3", "2/3", 0.5039], ["Zn", "1b", "1/3", "2/3", 0.7007], ["Zn", "1b", "1/3", "2/3", 0.8974], ["S", "1a", 0, 0, 0.1269], ["S", "1a", 0, 0, 0.3313], ["S", "1a", 0, 0, 0.5281], ["S", "1a", 0, 0, 0.725], ["S", "1a", 0, 0, 0.9221], ["S", "1b", "1/3", "2/3", 0.0283], ["S", "1b", "1/3", "2/3", 0.2331], ["S", "1b", "1/3", "2/3", 0.4297], ["S", "1b", "1/3", "2/3", 0.6266], ["S", "1b", "1/3", "2/3", 0.8233]], "relaxed_in": "r²SCAN", "starting_structure": "a calculated one from the Alexandria database"}, "ground_state": {"method": "r²SCAN", "program": "dft", "energy_above_hull_meV_per_atom": 18, "band_gap_eV": 2.81, "magnetic_order": "none"}, "notes_on_the_results": {"notes": ["With 2% less and more volume (steps of 0.02 in ln V), and the shape and atoms relaxed, the pressure changes by +1.54 and −1.41 GPa, which is a bulk modulus of 73.6 GPa. Each 1% of volume changes a by 0.35% and c by 0.30%.", "The r²SCAN gap changes by +83 meV when squeezed and by −83 meV when stretched, so dE/d ln V is −4.14 eV and dE/dP is 56.2 meV per GPa.", "The gap stays direct, so the least direct gap has nearly the same slope."]}, "run_times": {"this_property": ["r²SCAN relaxation in a fixed cell, 5 runs (20 atoms, 144 k-points): from 15 s (2 steps) to 38 s (5 steps) on 16 vCPUs (AMD EPYC), summing to 2.0 min.", "r²SCAN single point with band energies, 3 runs (20 atoms, 36 k-points, bands at 19 k-points): 21 to 23 s each on 4 vCPUs (AMD EPYC), summing to 65 s.", "Together these used 36 vCPU-minutes."]}}